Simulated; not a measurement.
{"step": "BI* → B* + I*", "face": "Mo(111)", "about": "Part of a network of reactions for the thermal atomic layer deposition of Mo on itself. The slab was cut from the crystal at rev-vdW-DF2's lattice (a = 3.149 Å), and is 9.7 Å thick, with its lowest 50% of atoms held. In rev-vdW-DF2 its surface energy is 8% above that of the lowest face that was tried, (110). In rev-vdW-DF2's tests of this slab with Cl, CO and an adatom, a finer k-mesh than the energies' moved an energy of adsorption by up to 0.03 eV (1.5%), a wider cell (where the site was the same) by 0.010 eV (0.6%), and more held layers by 0.06 eV (3.7%), where the percentages are of those energies' mean size.", "method": "Plane-wave PAW DFT in our DFT code. rev-vdW-DF2 made the structures and vibrations, from starts that learned potentials proposed, and r²SCAN+rVV10, optB88-vdW and RPBE are single points on those structures. optB88-vdW is close kin to rev-vdW-DF2, so their agreement shows little, and RPBE has no dispersion, so it binds large fragments too weakly. A star marks what is adsorbed. Each fragment is alone in its cell on a clean face, where a film that grows is crowded and rough. Energies are electronic, with no zero-point energy unless they say so. The slab is Mo84, with its lowest 42 atoms held, in a cell of 1.20 nm² by 27.5 Å, with a dipole correction. Its k-mesh is 2×2 shifted for structures and 3×3 shifted for energies, which are extrapolated from a Gaussian smearing of 0.2 eV. Each energy had a search for lower electronic states. rev-vdW-DF2's also tested for a magnet, and the other methods have spin only where it found one. Wavenumbers are with the slab held still, so by the reduced mass the stretch of a bond to one of its atoms is too low, by up to about half where that atom is much the lighter. Reactants and products are each at their lowest found, and apart, from runs that aren't among those timed here. Atoms count as bonded within 1.22 times the sum of their covalent radii plus 0.1 Å, and hollows of different stacking aren't told apart.", "search": "The learned potential PET-MAD began 36 scans and 80 guesses with the bonds half made, and refined the lowest. Another learned potential climbed from 32 copies of the lowest tops. DFT tried 2 of the lowest paths, and a lower one may exist. Moves between sites and conformers are taken to be faster than the step. One calculator jumped between all these structures, which is the likely cause of any warning on its trajectory's energy.", "known_errors": ["Against 15 barriers of small molecules on Ru, Rh, Ir and NiAl, derived from measurements (three are those of functionals that match molecular beams, one of them RPBE), the mean absolute error was 0.41 eV (46% of the mean size) in rev-vdW-DF2, 0.50 (55%) in r²SCAN+rVV10, 0.35 (39%) in optB88-vdW and 0.16 (18%) in RPBE. On average rev-vdW-DF2 put the 7 from the gas 0.56 eV (77%) too low, the 5 splittings on the surface 0.29 eV (31%) too low and the 3 recombinations 0.28 eV (22%) too high. In rev-vdW-DF2, 29 differences between them of over 0.2 eV (0.87 on average) were 58% off, and 86% had the right sign. So rev-vdW-DF2 missed our pass mark (0.2 eV and 25%, with differences under 50% off and 85% right in sign). RPBE met it. Trends between faces are barely tested. No measured case had a halogen, a precursor or a large ligand, or was on Mo or a silicide.", "A random 162 steps were searched again on PET-MAD alone, about three times as hard and from another seed. In rev-vdW-DF2 its top was over 0.1 eV lower (about 14% of a typical barrier) in 24, and that much higher in 11. Only 10 of the lower ones were converged saddles that lead to the products, and those were at most 0.5 eV lower.", "As a test of the program alone, VASP made r²SCAN+rVV10 single points on the same structures for 1099 steps of smaller fragments without spin. Its barriers differed from our DFT code's by a mean 0.004 eV (0.6% of their mean size), and by at most 0.03."], "outcome": "On the lowest proposed path DFT found no saddle, and its start relaxed straight to the products. The top is no stationary point: DFT relaxed it with its reacting coordinates held where PET-MAD's path was highest, and with springs on any other bond within the adsorbate that was about to part. Its distances from the slab were held too, as a first relaxation slid away from that point or was otherwise unsound.", "rates": {"about": "By transition-state theory, at kT/h over the highest in free energy of the top and the two sides, with no tunnelling, diffusion or count of equivalent paths. Where two fragments meet, a constant is per site, and is to be multiplied by both coverages. The adsorbate's atoms vibrate harmonically on a rigid slab, with imaginary modes and those under 50 cm⁻¹ raised to that, which understates the entropy of what is loosely bound.", "°C": [200, 300, 400], "backward": {"rev-vdW-DF2_zero_point_change_to_the_top_eV": -0.02, "rev-vdW-DF2_prefactor_over_the_top_at_300_°C_per_s": "1.4e+13", "log10_rate_constant_per_s": {"rev-vdW-DF2": [-47.7, -37.0, -29.5], "r²SCAN+rVV10": [-53.2, -41.6, -33.5], "optB88-vdW": [-45.9, -35.5, -28.3], "RPBE": [-44.7, -34.6, -27.5], "range": [8.5, 7.0, 6.0], "range_without_RPBE": [7.3, 6.1, 5.2]}}}, "in_rev-vdW-DF2": {"apart": {"B*": "B to 7 Mo", "I*": "I to 3 Mo"}, "along_the_path": {"top": {"eV_against_the_top_on_the_structures_mesh": 0.0, "parting_B1–I2_Å": 2.19, "bonded": "I to 1 Mo"}, "after": {"eV_against_the_top_on_the_structures_mesh": -5.55, "parting_B1–I2_Å": 3.94, "bonded": "B to 4 Mo; I to 3 Mo"}}, "at_the_top": {"bonds_to_the_slab_Å": {"I2–Mo(s)": [2.92]}, "own_bonds_Å": {"B1–I2": 2.19}, "bader_charge_e": -0.1, "bader_charges_e": {"B1": 0.17, "I2": -0.27}, "work_function_eV": {"clean": 4.27, "with_it": 4.43}, "d_band_centre_of_the_bonded_atoms_when_clean_eV": -0.09, "largest_move_of_a_slab_atom_Å": 0.04, "wavenumbers_cm-1": "59i 48i 3i 8 69 496", "structure_Å": "B1 0.00 0.00 4.63; I2 -1.09 0.10 2.74; Mo(s) 0.00 0.35 0.03"}}, "notes": ["BI* has no energy, as it relaxed to B* + I*."], "run_times": ["a search for a fragment's poses with the learned potential PET-MAD (86 atoms): 234 s on 16 vCPUs (Intel Xeon).", "a search for a step's saddles with the learned potential PET-MAD (86 atoms): 2,610 s on 16 vCPUs (Intel Xeon).", "rev-vdW-DF2 search for a saddle and its ends in our DFT code, with the learned potential PET-MAD choosing the steps (86 atoms): 2,101 s on 16 vCPUs (AMD EPYC).", "rev-vdW-DF2 relaxation of a slab in our DFT code (84 atoms): 71 s on 16 vCPUs (Intel Xeon).", "rev-vdW-DF2 single point on a slab in our DFT code, with a search for lower electronic states, 3 runs (84 to 86 atoms): 73 to 595 s each on 16 vCPUs (AMD EPYC, Intel Xeon).", "r²SCAN+rVV10 single point on a slab in our DFT code, with a search for lower electronic states, 2 runs (84 to 86 atoms): 214 to 220 s each on 16 vCPUs (AMD EPYC).", "optB88-vdW single point on a slab in our DFT code, with a search for lower electronic states, 2 runs (84 to 86 atoms): 70 to 181 s each on 16 vCPUs (AMD EPYC, Intel Xeon).", "RPBE single point on a slab in our DFT code, with a search for lower electronic states, 2 runs (84 to 86 atoms): 80 to 244 s each on 16 vCPUs (AMD EPYC, Intel Xeon).", "searches for saddles and their ends with a learned potential, and not DFT (86 atoms): 66 s on one shared H100.", "rev-vdW-DF2 relaxation of a held top in our DFT code, with the learned potential PET-MAD choosing the steps (86 atoms): 253 s on 16 vCPUs (Intel Xeon).", "rev-vdW-DF2 force constants of an adsorbate by finite differences in our DFT code (86 atoms): 674 s on 16 vCPUs (Intel Xeon)."]}